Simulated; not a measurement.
{"formula": "CuNbS3", "space_group": "Pnma", "property": "point defect", "of": {"defect": "F on S's site", "site": ["S", "4c", 0.4157, 0.25, 0.6748]}, "method": {"name": "r²SCAN supercell at one k-point, searched from several starting structures in PBEsol, corrected for its size, and set against HSE06's band edges", "program": "VASP 6.6.1, with our DFT code for the band edges and the permittivity, our DFT code for the search for higher spins, and pydefect 0.10.1 for the correction"}, "notes": ["Charges from +1 to −1 were calculated, in a supercell of 60 atoms whose images lie 9.5 Å apart. There, at one mean-value k-point, away from Γ, VASP relaxed twelve defect structures with PBEsol, and then, with r²SCAN, the best at each charge that the defect held. A relaxation stops, often at its first step in the second functional, once it is predicted to gain under 4 meV more in the first or 8 meV in the second, and that gain is counted. One that runs out of steps may have up to 50 meV left. The size correction (after Kumagai and Oba) uses a static permittivity of 9 to 55 by axis, from our DFT code's perturbation theory with r²SCAN. That functional gives this crystal a direct gap of only 0.54 eV, so the permittivity is a rough one, from a coarse k-mesh that avoids the points of high symmetry. Of three sites it is on the one that is lowest at a charge of +1, by 0.08 and 0.12 eV in PBEsol. Its other charges were started only there, and on another site its levels may differ.", "F₂ is taken as no richer than at 1000 K and 1 bar, and all else is at 0 K.", "Only the nearest neighbours are listed, so longer bonds may be left out.", "The remaining notes are on the crystal's structure and ground state.", "r²SCAN puts Cu's and Ag's filled d levels too high, so such a compound's gap is typically 0.6 to 1.1 eV too narrow, and can close."], "caution": "Some of these results are doubtful; see the notes after them.", "values": {"host_band_gap_eV": 1.01, "stable_charges": [1, 0], "further_charges_may_be_stable": true, "transition_levels": [{"charges": "+1/0", "above_valence_band_eV": null, "below_conduction_band_eV": null}], "formation_energy_with_fermi_level_at_valence_band_top_eV": {"+1": 0.4, "0": null}, "formation_energy_with_fermi_level_in_mid_gap_eV": 0.91, "growth_for_these_energies": {"favours_the_defect": "most", "chemical_potentials_from_elements_at_0_K_eV": {"F": -3.38, "S": -0.29}, "in_equilibrium_with": ["solid Cu₃NbS₄ from the Materials Project", "solid NbF₅ from the Materials Project", "solid CuNb₂S₄ from our own calculations"]}, "unpaired_electrons": {"+1": 0, "0": 1}}, "structure": {"cell": {"a": 9.542, "b": 3.512, "c": 11.926}, "sites": [["Cu", "4c", 0.2287, 0.25, 0.2132], ["Nb", "4c", 0.3944, 0.25, 0.8657], ["S", "4c", 0.277, 0.25, 0.3988], ["S", "4c", 0.4182, 0.25, 0.0986], ["S", "4c", 0.4157, 0.25, 0.6748]], "relaxed_in": "r²SCAN", "starting_structure": "a calculated one from the Open Quantum Materials Database"}, "ground_state": {"method": "r²SCAN", "program": "our DFT code", "energy_above_hull_meV_per_atom": 0, "magnetic_order": "none"}, "notes_on_the_results": {"notes": ["Aligned by the mean electrostatic potential, HSE06's valence-band top lies 0.43 eV below r²SCAN's, and its conduction-band bottom 0.09 eV above r²SCAN's, whose gap is 0.50 eV with the supercell's settings. Unless it is said below, a deep level stays put while those edges move, so its depth changes by that edge's shift.", "It isn't known whether the defect can turn negative.", "At a charge of +1, it has 1 Nb at 1.93 Å, where S had 2 Cu at 2.28 Å and 1 Nb at 2.29 Å (of which 2 Cu are now 2.71 to 2.73 Å away), and lies 0.6 Å off the site. At a charge of 0 the defect has the localised electron. 32% of its orbital is on one Nb, with 25% in all on two more Nb nearby. The first Nb's bond to F, of 1.93 Å, hardly changes, and its 5 bonds to S, of 2.39 to 2.59 Å, change by between −0.03 and +0.06 Å.", "Where a closed shell's last filled and first empty orbitals lay close in energy and were at least partly localised, our DFT code relaxed it in r²SCAN both without spin and as a triplet. For the charge of −1, where they lay 0.05 eV apart, the triplet puts an electron into the conduction band, and so isn't counted as a state of the defect; its total energy is 0.09 eV lower than the closed shell's. With the true, wider gap the defect might hold such a triplet, so the spin at −1 is unsure in r²SCAN. No state with opposed spins and no net moment was sought.", "For the charge of −1 the higher spin is passed over only for how its spread carriers are counted. With the true, wider gap the defect might hold them otherwise than in r²SCAN, and that spin might then be the lower. So the energy at a charge of −1 turns on that, and isn't settled.", "The following capture's numbers are only for information, and aren't settled, since the energy of one of its two charges isn't. At a charge of 0 the defect can capture a hole from the valence-band top, which frees 0.77 eV. The atoms then move, by 1.4 amu^½ Å in mass-weighted distance, and give 0.16 eV to phonons, so the emission peaks at 0.61 eV. Of that relaxation, 0.10 eV is the correction for the cell's size, mostly for the ions' polarisation beyond it. The motion and its forces are only those within the cell. They relax too little within the cell for the phonons' energy to be told from noise, but by a classical estimate the band is 0.21 eV wide at half its height at 300 K. As it came, that energy is 31 meV, for a Huang–Rhys factor of 5.1, which is only for information. The two states' parabolas cross 0.60 eV up, which is the classical barrier to capture without light. Any error in HSE06's gap passes into these energies.", "At a charge of −1 the extra electrons spread widely from each of the search's usual starting structures that settled in PBEsol, whose conduction band lies too low. So four distorted starting structures were relaxed again at a k-point where that band lies 0.24 eV higher. None gave a settled structure with those electrons localised in the gap. A DX centre isn't ruled out.", "At a charge of 0 the electron is loosely trapped. In our tests such ones came out up to 1.1 eV deeper than in HSE06, so that charge's energy and levels aren't settled.", "These numbers aren't settled, and are only for information. With the Fermi level at the valence-band top, the formation energy came out at 1.17 eV at a charge of 0 and 2.42 eV at −1. A localised carrier's energy is from an orbital of the distorted cell without it, and moves with its band edge from r²SCAN to HSE06. Counted from the valence-band top, the runs put the level (+1/0) at 0.77 eV."], "on_the_method": {"known_error": "Twenty donors' levels were 0.15 eV from measured ones on average, but the seven deeper than 0.1 eV were 0.4 off and the worst 1.4; formation energies were 0.5 eV off for Schottky and Frenkel pairs, nearly all in halides, and a like calculation of neutral oxygen vacancies was 0.8 eV off."}}, "run_times": {"this_property": ["Our DFT code, r²SCAN single point (20 atoms, 24 k-points): 18 s on 4 vCPUs (Intel Xeon).", "Our DFT code, HSE06 single point with band energies (20 atoms, 48 k-points, bands at 3 k-points): 2.5 min on 32 vCPUs (Intel Xeon).", "Our DFT code, r²SCAN single point with band energies (20 atoms, 48 k-points, bands at 4 k-points): 21 s on 4 vCPUs (Intel Xeon).", "Our DFT code, r²SCAN DFPT permittivity and Born charges with their ground state (20 atoms, 24 k-points): 5.8 min on 16 vCPUs (Intel Xeon).", "Our DFT code, r²SCAN DFPT Γ-point phonons with their ground state (20 atoms, 24 k-points): 45 min on 16 vCPUs (Intel Xeon).", "pydefect, finite-size charge corrections, 16 runs: 2 to 4 s each on 4 vCPUs (AMD EPYC), summing to 41 s.", "Our DFT code, r²SCAN relaxation of a supercell's atoms, to compare its spins, 2 runs (60 atoms, 1 k-point, 3 steps): 1.7 min and 3.4 min (spin-polarised) on 4 vCPUs (Intel Xeon).", "Its runs, timed or not, include those on the perfect crystal, and any on an element, but not those behind its hull of competing phases."]}}